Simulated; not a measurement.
{"formula": "BaPaTaO6", "space_group": "P-31c", "property": "Bader charges", "method": {"name": "r²SCAN, with Bader's analysis of the density", "program": "our DFT code", "known_error": "In our tests on over 100 crystals, our DFT code's and VASP's mean charges of an element differed by 0.01 e in the median, and by about 0.3 e at most, in perchlorates, where our DFT code's match a calculation with all the electrons."}, "notes": ["A Bader charge is not an oxidation state: in a salt it's usually smaller, and in an alloy it also counts how the atoms share the space.", "Our own script averages the atoms' charges, and gives any maximum of the density on a bond between two like atoms of a non-metal or metalloid to those atoms.", "The values leave out spin–orbit coupling.", "The remaining notes are on the crystal's structure and ground state.", "Few compounds of Pa have been made, so a missing competing phase is likelier than usual.", "Where empty 5f levels set the gap, that in r²SCAN can be far narrower than a hybrid functional's, and we haven't tested it against measurement.", "With spin–orbit coupling a gap in r²SCAN is usually too narrow, so it needn't be nearer the real one than the gap without."], "values": {"mean_charges_e": {"Ba": 1.7, "Pa": 2.94, "Ta": 2.98, "O": -1.27}, "mean_basin_volumes_Å3": {"Ba": 26.4, "Pa": 16.4, "Ta": 9.2, "O": 17.1}}, "structure": {"cell": {"a": 5.678, "c": 11.064}, "sites": [["Ba", "2b", 0, 0, 0], ["Pa", "2c", "1/3", "2/3", 0.25], ["Ta", "2d", "2/3", "1/3", 0.25], ["O", "12i", 0.0232, 0.3944, 0.6503]], "relaxed_in": "r²SCAN", "starting_structure": "a calculated one from the Alexandria database"}, "ground_state": {"method": "r²SCAN", "program": "our DFT code", "energy_above_hull_meV_per_atom": 56, "magnetic_order": "none"}, "run_times": {"this_property": ["Our DFT code, r²SCAN single point with Bader charges (18 atoms, 196 k-points): 42 s on 4 vCPUs (Intel Xeon)."]}}